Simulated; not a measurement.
{"formula": "C15H12O7", "space_group": "P-1", "property": "band gap", "method": {"name": "HSE06, without phonons or spin–orbit coupling, but for the values that name the coupling", "program": "dft", "known_error": ""}, "notes": ["Coordinates of k are in the reciprocal axes of the conventional cell."], "structure": {"cell": {"a": 7.791, "b": 8.003, "c": 11.033, "alpha": 70.59, "beta": 85.03, "gamma": 79}, "sites": [["C", "2i", -0.0013, 0.1653, 0.3206], ["C", "2i", 0.1134, 0.9721, 0.6434], ["C", "2i", 0.1654, 0.8881, 0.1212], ["C", "2i", 0.1647, 0.0854, 0.3167], ["C", "2i", 0.1709, 0.8879, 0.3524], ["C", "2i", 0.1878, 0.348, 0.9206], ["C", "2i", 0.2488, 0.6008, 0.3037], ["C", "2i", 0.2542, 0.8042, 0.2494], ["C", "2i", 0.2573, 0.36, 0.0283], ["C", "2i", 0.2692, 0.8211, 0.0202], ["C", "2i", 0.2907, 0.2814, 0.8314], ["C", "2i", 0.3649, 0.3294, 0.4614], ["C", "2i", 0.4356, 0.3021, 0.0499], ["C", "2i", 0.4548, 0.762, 0.0404], ["C", "2i", 0.4686, 0.2296, 0.8508], ["H", "2i", 0.0518, 0.6934, 0.6985], ["H", "2i", 0.0325, 0.8614, 0.128], ["H", "2i", 0.0489, 0.3906, 0.9047], ["H", "2i", 0.157, 0.0344, 0.0906], ["H", "2i", 0.177, 0.4114, 0.0973], ["H", "2i", 0.2422, 0.8161, 0.4416], ["H", "2i", 0.2318, 0.303, 0.4767], ["H", "2i", 0.2349, 0.2721, 0.7477], ["H", "2i", 0.281, 0.1461, 0.294], ["H", "2i", 0.3732, 0.744, 0.8434], ["H", "2i", 0.4273, 0.3002, 0.552], ["H", "2i", 0.4413, 0.2531, 0.4038], ["O", "2i", 0.0074, 0.137, 0.6263], ["O", "2i", 0.1464, 0.5306, 0.2691], ["O", "2i", 0.1983, 0.8206, 0.9242], ["O", "2i", 0.2696, 0.9596, 0.6268], ["O", "2i", 0.3636, 0.5198, 0.3955], ["O", "2i", 0.4315, 0.8326, 0.2381], ["O", "2i", 0.5001, 0.3065, 0.1568]], "relaxed_in": "r²SCAN+rVV10", "starting_structure": "a measured one from the Crystallography Open Database"}, "values": {"band_gap_eV": 3.52, "gap_type": "indirect, but nearly direct", "valence_top_at": "zone-boundary point k = (0, 0.5, 0.5)", "conduction_bottom_at": "Γ", "least_direct_gap_eV": 3.53, "least_direct_gap_at": "Γ", "band_gap_with_spin_orbit_eV": 3.52}, "ground_state": {"method": "r²SCAN+rVV10", "program": "dft", "energy_above_hull_meV_per_atom": 251, "band_gap_eV": 2.72, "magnetic_order": "none"}, "notes_on_the_results": {"notes": ["Spin–orbit coupling doesn't change the gap in r²SCAN on this structure, and so is taken not to change HSE06's."]}, "run_times": {"this_property": ["HSE06 single point with band energies (68 atoms, 18 k-points, bands at 6 k-points): 57 s on 32 vCPUs (Intel Xeon).", "r²SCAN single point, 2 runs (68 atoms): 12 s (18 k-points) and 41 s (75 k-points) on 16 vCPUs (Intel Xeon).", "r²SCAN single point with band energies, 2 runs (68 atoms, 18 k-points): 17 s (bands at 29 k-points) and 33 s (bands at 95 k-points) on 16 vCPUs (AMD EPYC).", "r²SCAN+SOC single point with band energies (68 atoms, 18 k-points, with a search for the band edges over many further k-points): 47 s on 16 vCPUs (Intel Xeon).", "Together these used 70 vCPU-minutes.", "Of these, the runs added for a study of the band edges with spin–orbit coupling (methods run: r²SCAN, r²SCAN+SOC) used 40 vCPU-minutes.", "A calculation may also rest on runs that weren't added for it."]}}